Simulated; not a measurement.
{"formula": "UNiSi", "space_group": "Pnma", "property": "orbital make-up of the electronic states", "method": {"name": "r²SCAN, with Löwdin's projections of the states", "program": "our DFT code", "known_error": "In our tests on 61 crystals, our DFT code and VASP agreed within 0.05 eV on a centre and 1 point on a share nine times in ten, but another choice of orbitals often changes a share by 10 to 60% of itself, and typically moves a centre by 0.1 eV, or by 0.3 for an early metal's d and 0.7 for a metal's p."}, "notes": ["Our DFT code projects the states on free atoms' orbitals, made orthogonal by Löwdin's method, and our own script averages over energy, so counts and shares are approximate.", "A shell's centre is the mean energy of the middle 80% of its filled states, over all its element's atoms, and its marks are the means around their 10% and 90% points. Its count includes its share of the bonds, so a formally empty shell has one too.", "Energies are from the Fermi level, and states are counted down to −12 eV, or −17 for U 6d and Si 3p. A shell may have gaps between its marks, so its centre is a mean and needn't be a level. Weight in a distant band can pull a mark far out, and the centre too.", "In reality the 5f states of U are much changed by spin–orbit coupling and by correlation, which are left out, so their figures are only a rough guide.", "Densities of states are of both spins, and are converged to about 5%, except beside narrow peaks and in dips. Those at the Fermi level are averaged over about 0.1 eV, so beside a steep edge they take in its tail.", "The rest of the states lies in shells that aren't named, such as most elements' outer s, or in no orbital, as between the atoms. Most metals' empty p shells aren't projected on, so their neighbours' counts and shares take in part of that weight.", "The d shell of U is wide enough to take in part of the neighbours' states, so its weight in the filled states and at the Fermi level can be too high.", "The remaining notes are on the crystal's structure and ground state.", "A partly filled 5f shell has several states in r²SCAN, and a calculation can end in one that is up to 0.1 eV per atom above the lowest, with another gap and another ranking of the magnetic orders. In our tests, r²SCAN's volumes for metals with moments on uranium ran from 4% too small to 7% too large.", "DFT can miss strong correlation in the 5f bands of uranium, so the real states at the Fermi level may be quite different.", "r²SCAN can give a metal moments that are too large, or that the real one lacks, and can choose the wrong order."], "caution": "The crystal's structure or ground state is in some doubt; see the notes after the results.", "structure": {"cell": {"a": 7.044, "b": 4.195, "c": 6.861}, "sites": [["U", "4c", 0.0201, 0.25, 0.1972], ["Ni", "4c", 0.3139, 0.25, 0.9179], ["Si", "4c", 0.1894, 0.25, 0.5936]], "relaxed_in": "r²SCAN", "starting_structure": "a calculated one from the Materials Project"}, "values": {"filled_shells": {"U 6d": {"electrons_per_atom": 3.0, "centre_eV": -3.25, "lower_mark_eV": -7.7, "upper_mark_eV": -0.7}, "U 5f": {"electrons_per_atom": 2.9, "centre_eV": -0.94, "lower_mark_eV": -2.8, "upper_mark_eV": -0.3}, "Ni 3d": {"electrons_per_atom": 8.8, "centre_eV": -2.5, "lower_mark_eV": -3.7, "upper_mark_eV": -1.2}, "Si 3p": {"electrons_per_atom": 2.7, "centre_eV": -3.13, "lower_mark_eV": -5.1, "upper_mark_eV": -0.8}}, "states_at_the_fermi_level_per_eV_per_atom": 0.67, "mean_states_per_eV_per_atom_in_ranges_from_the_fermi_level": {"−1.5 to 0 eV": 1.09, "−0.3 to 0 eV": 0.52, "0 to 0.3 eV": 1.0, "0 to 1.5 eV": 1.51}, "shares_at_the_fermi_level_percent": {"U 5f": 62, "U 6d": 18, "Ni 3d": 12, "Si 3p": 4, "the rest": 3}, "states_at_the_fermi_level_per_eV_per_atom_of_its_element": {"U 6d": 0.36, "U 5f": 1.26, "Ni 3d": 0.25, "Si 3p": 0.083}}, "ground_state": {"method": "r²SCAN", "program": "our DFT code", "energy_above_hull_meV_per_atom": 31, "magnetic_order": "antiferromagnetic"}, "notes_on_the_results": {"notes": ["Within 1.5 eV of the Fermi level the density of states, per eV and atom and averaged over about 0.1 eV, is highest (2.36) at the upper end of that range. Within 1.5 eV of the Fermi level it is lowest (0.49) at −0.15 eV.", "The remaining notes are on the crystal's structure and ground state.", "The crystal's relaxation moved far from the starting structure.", "The ground state's moments on uranium are the spins alone, without the orbital moments that spin–orbit coupling brings. The real moments on uranium, and their order, may be quite different, and in many such metals they vanish.", "Its starting structure has U atoms only 2.65 Å apart, so it was also relaxed from the more open forms that r²SCAN gives UIrSi and URhSi. Its ground state, which is the lowest of the three, comes from one of those."]}, "run_times": {"this_property": ["Our DFT code, r²SCAN single point with density of states (24 atoms, 5×5×5 k-mesh, 800-point k-mesh for the density of states, spin-polarised): 5.7 min on 16 vCPUs (Intel Xeon)."]}}